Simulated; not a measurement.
{"formula": "Ti3Pd5", "space_group": "P4/mmm", "property": "shifts of the vibrations at Γ with pressure", "method": {"name": "harmonic modes at Γ, from force constants by perturbation theory in r²SCAN, in cells with 2% less and more volume, with the shape and atoms relaxed", "program": "The DFT code, with our own scripts for the modes and their slopes", "known_error": "In our only test on a metal, Sb, the slope was nearly twice the measured one, while in 14 insulators without moments, half of 62 measured slopes, all under 10 cm⁻¹ per GPa, were met within 0.4."}, "notes": ["A Grüneisen parameter is −d ln ν/d ln V, and a slope is that times the frequency over the bulk modulus, both at zero pressure and 0 K.", "In our tests, two codes' Grüneisen parameters differed by up to 0.15 for lines above 170 cm⁻¹, and mostly by up to 0.4 for those from 90 to 150, and none under 90 was compared. For a line near 90 cm⁻¹ that pressure softens fast, they were −5.9 and −4.4.", "The k-points can move a metal's low modes far: in our tests a denser mesh raised one by half in one metal, and made a large imaginary one real in another."], "caution": "Some of these results are doubtful; see the notes after them.", "values": {"highest_mode_slope_cm-1_per_GPa": 2.6, "highest_mode_gruneisen_parameter": 1.72, "least_gruneisen_parameter_of_modes_from_50_cm-1": 1.72, "modes": [{"frequency_cm-1": 64, "symmetry": "Eg", "allowed_in": "Raman", "gruneisen_parameter": 1.9, "slope_cm-1_per_GPa": 0.7, "kinetic_energy_and_motion": "Pd 86%"}, {"frequency_cm-1": 78, "symmetry": "Eu", "allowed_in": "infrared", "gruneisen_parameter": 2.4, "slope_cm-1_per_GPa": 1.1, "kinetic_energy_and_motion": "Pd 91%"}, {"frequency_cm-1": 124, "symmetry": "A2u", "allowed_in": "infrared", "gruneisen_parameter": 2.6, "slope_cm-1_per_GPa": 1.9, "kinetic_energy_and_motion": "Pd 89%"}, {"frequency_cm-1": 127, "symmetry": "Eu", "allowed_in": "infrared", "gruneisen_parameter": 2.5, "slope_cm-1_per_GPa": 1.8, "kinetic_energy_and_motion": "Pd 77%, Ti 23%"}, {"frequency_cm-1": 136, "symmetry": "Eg", "allowed_in": "Raman", "gruneisen_parameter": 2.4, "slope_cm-1_per_GPa": 1.9, "kinetic_energy_and_motion": "Pd 87%"}, {"frequency_cm-1": 137, "symmetry": "A1g", "allowed_in": "Raman", "gruneisen_parameter": 1.9, "slope_cm-1_per_GPa": 1.5, "kinetic_energy_and_motion": "Pd 91%"}, {"frequency_cm-1": 184, "symmetry": "Eu", "allowed_in": "infrared", "gruneisen_parameter": 2.74, "slope_cm-1_per_GPa": 2.9, "kinetic_energy_and_motion": "Ti 67%, Pd 33%"}, {"frequency_cm-1": 187, "symmetry": "Eg", "allowed_in": "Raman", "gruneisen_parameter": 2.32, "slope_cm-1_per_GPa": 2.5, "kinetic_energy_and_motion": "Ti 73%, Pd 27%"}, {"frequency_cm-1": 190, "symmetry": "Eu", "allowed_in": "infrared", "gruneisen_parameter": 2.42, "slope_cm-1_per_GPa": 2.6, "kinetic_energy_and_motion": "Ti 80%, Pd 20%"}, {"frequency_cm-1": 194, "symmetry": "A2u", "allowed_in": "infrared", "gruneisen_parameter": 2.18, "slope_cm-1_per_GPa": 2.4, "kinetic_energy_and_motion": "Ti 78%, Pd 22%"}, {"frequency_cm-1": 197, "symmetry": "A1g", "allowed_in": "Raman", "gruneisen_parameter": 1.9, "slope_cm-1_per_GPa": 2.1, "kinetic_energy_and_motion": "Pd 99%"}, {"frequency_cm-1": 199, "symmetry": "A2u", "allowed_in": "infrared", "gruneisen_parameter": 2.01, "slope_cm-1_per_GPa": 2.3, "kinetic_energy_and_motion": "Pd 98%"}, {"frequency_cm-1": 241, "symmetry": "A2u", "allowed_in": "infrared", "gruneisen_parameter": 1.75, "slope_cm-1_per_GPa": 2.4, "kinetic_energy_and_motion": "Ti 87%"}, {"frequency_cm-1": 264, "symmetry": "A1g", "allowed_in": "Raman", "gruneisen_parameter": 1.72, "slope_cm-1_per_GPa": 2.6, "kinetic_energy_and_motion": "Ti 90%"}], "bulk_modulus_GPa": 176, "percent_change_of_axes_for_1_percent_of_volume": {"a": 0.34, "c": 0.32}}, "structure": {"cell": {"a": 3.275, "c": 11.453}, "sites": [["Ti", "1a", 0, 0, 0], ["Ti", "2h", 0.5, 0.5, 0.3629], ["Pd", "1b", 0, 0, 0.5], ["Pd", "2g", 0, 0, 0.2579], ["Pd", "2h", 0.5, 0.5, 0.1195]], "relaxed_in": "r²SCAN", "starting_structure": "a calculated one from the Materials Project"}, "ground_state": {"method": "r²SCAN", "program": "dft", "energy_above_hull_meV_per_atom": 0, "magnetic_order": "none"}, "notes_on_the_results": {"notes": ["If it's really a metal, free electrons largely hide the infrared lines.", "Its harmonic spectrum, by frozen waves, has a mode of 47i cm⁻¹ at M, so the crystal may distort at 0 K, and all of this is for the undistorted structure."]}, "run_times": {"this_property": ["r²SCAN relaxation in a fixed cell, 7 runs (8 atoms, 726 k-points): from 9 s (3 steps) to 10 s (2 steps) on 16 vCPUs (AMD EPYC), summing to 67 s.", "r²SCAN DFPT Γ-point phonons with their ground state, 3 runs (8 atoms, 726 k-points): 6.8 to 8.1 min each on 16 vCPUs (AMD EPYC), summing to 22 min.", "Together these used 6.1 vCPU-hours."]}}